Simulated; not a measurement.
{"formula": "VPd5Pt6", "space_group": "Cmmm", "property": "relaxed structure and formation energy", "method": {"name": "r²SCAN", "program": "dft", "known_error": "On alloys and other crystals with few anions or none in our tests, it missed measured formation enthalpies by 0.05 eV per atom and volumes by 1.5% on average. Its competing phases and elements may have used any of our builds. Put on one zero, their energies agreed within 0.13 meV per atom in nine of ten, but about one magnetic run in fifty ended in another state."}, "notes": ["A learned potential took the relaxation's first steps, and DFT finished it. No distortion of lower symmetry was looked for, except any that an order of spins or orbitals brings, so the crystal may be unstable against one.", "The values with spin–orbit coupling rest on a further run, with no atom moved. All the others leave it out.", "The hull is built from a list of measured and predicted phases of these elements, in the same method. Most of those were relaxed by a learned potential and then loosely by DFT, which in a few left the potential's cell as it was.", "In our tests the cohesive energies of 22 transition metals missed by 0.4 eV per atom on average, and a compound carries its elements' errors in proportion.", "The states at the Fermi level are averaged over about 0.1 eV.", "A label such as Pd1 counts that element's sites, in the structure's order.", "The formation energy is relative to bcc V, fcc Pd (ferromagnetic in r²SCAN, unlike the real metal; the moments lower that metal by about 10 meV per Pd atom) and fcc Pt."], "structure": {"cell": {"a": 3.866, "b": 11.727, "c": 7.86}, "sites": [["V", "2a", 0, 0, 0], ["Pd", "2d", 0, 0, 0.5], ["Pd", "4i", 0, 0.3361, 0], ["Pd", "4j", 0, 0.3346, 0.5], ["Pt", "4l", 0, 0.5, 0.2366], ["Pt", "8n", 0, 0.1644, 0.2453]], "relaxed_in": "r²SCAN", "before_relaxation": {"source": "a guess, made by putting other elements into another crystal's structure, and relaxing or resizing it with learned potentials", "space_group": "Cmmm", "cell": {"a": 3.885, "b": 11.715, "c": 7.855}, "sites": [["V", "2a", 0, 0, 0], ["Pd", "2d", 0, 0, 0.5], ["Pd", "4i", 0, 0.3368, 0], ["Pd", "4j", 0, 0.3343, 0.5], ["Pt", "4l", 0, 0.5, 0.2386], ["Pt", "8n", 0, 0.1642, 0.2452]]}}, "values": {"formation_energy_eV_per_atom": -0.222, "energy_above_hull_meV_per_atom": 0, "cohesive_energy_eV_per_atom": 5.16, "band_gap_eV": 0.0, "states_at_fermi_level_per_eV_per_atom": 1.13, "unenhanced_sommerfeld_coefficient_mJ_per_K2_per_mol_of_atoms": 2.66, "density_g_per_cm3": 16.34, "volume_Å3_per_atom": 14.85, "magnetic_order": "none", "formation_energy_with_spin_orbit_eV_per_atom": -0.217, "band_gap_with_spin_orbit_eV": 0.0, "states_at_fermi_level_with_spin_orbit_per_eV_per_atom": 1.13, "dimensions_of_bonding": 3, "is_polar": false, "nearest_neighbours_Å": {"Pd–Pt": 2.67, "V–Pt": 2.68, "Pd–Pd": 2.74}, "neighbours": {"V": "8 Pt (4 at 2.68 and 4 at 2.73 Å) and 4 Pd at 2.73 Å [cuboctahedron]", "Pd1": "4 Pd at 2.74 Å and 8 Pt (4 at 2.78 and 4 at 2.83 Å) [cuboctahedron]", "Pd2": "8 Pt (2 at 2.67, 4 at 2.73 and 2 at 2.79 Å), 2 V at 2.73 Å and 2 Pd at 2.80 Å [cuboctahedron]", "Pd3": "4 Pd (2 at 2.74 and 2 at 2.77 Å) and 8 Pt (4 at 2.78, 2 at 2.83 and 2 at 2.84 Å) [cuboctahedron]", "Pt1": "6 Pd (2 at 2.67, 2 at 2.83 and 2 at 2.84 Å), 2 V at 2.68 Å and 4 Pt at 2.73 Å [cuboctahedron]", "Pt2": "1 V at 2.73 Å, 7 Pd at 2.73 to 2.83 Å and 4 Pt (2 at 2.73 and 2 at 2.79 Å) [cuboctahedron]"}, "shortest_distances_of_other_pairs_Å": {"V–V": 3.87}, "lowest_mixture_of_other_formulas": [{"formula": "VPdPt6", "space_group": "P4/mmm", "share_of_atoms": 0.667, "formation_energy_eV_per_atom": -0.323, "structure_is_from": "Alexandria"}, {"formula": "Pd", "share_of_atoms": 0.333}], "energy_above_that_mixture_meV_per_atom": -6}, "notes_on_the_results": {"notes": ["Another structure of this formula, one from Alexandria in space group Immm, lies 8 meV per atom above the crystal.", "The relaxed crystal is itself among the listed phases, one built by analogy with a form of VNi₅Pt₆.", "No lower state came from starting with parallel or opposed spins."]}, "run_times": {"relaxation_and_ground_state": ["The learned potential PET-OMat, first guess at the structure, which DFT may not use (12 atoms): 8 s on 4 vCPUs (AMD EPYC).", "r²SCAN single point, 2 runs (12 atoms): 20 s (240 k-points, light settings) and 22 s (48 k-points, spin-polarised) on 4 vCPUs (AMD EPYC).", "r²SCAN single point, 18 runs: from 11 s (12 atoms, 240 k-points, spin-polarised, light settings) to 29 s (24 atoms, 120 k-points, spin-polarised, light settings) on 16 vCPUs (AMD EPYC), summing to 5.0 min.", "r²SCAN relaxation (12 atoms, 240 k-points, 5 steps): 12 s on 16 vCPUs (AMD EPYC).", "r²SCAN single point with band energies (12 atoms, 240 k-points, bands at 204 k-points): 19 s on 16 vCPUs (AMD EPYC).", "r²SCAN single point with density of states (12 atoms, 96 k-points, 768-point k-mesh for the density of states): 10 s on 16 vCPUs (AMD EPYC).", "r²SCAN+SOC single point with density of states (12 atoms, 96 k-points, 768-point k-mesh for the density of states): 37 s on 16 vCPUs (AMD EPYC).", "Together these used 1.7 vCPU-hours."]}}